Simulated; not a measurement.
{"formula": "BiCuOSe", "space_group": "P4/nmm", "property": "surface energy and band edges", "of": {"face": "(1 0 2)", "termination": "CuO, with Se at 0.46 Å beneath it as cut"}, "method": {"name": "r²SCAN on a slab, with HSE06 for the band edges that are marked so", "program": "dft", "known_error": "In our tests on ten faces, ionisation energies were on average 0.4 eV off in HSE06 and 0.8 in r²SCAN, and up to 1.1 and 1.7 too low (MgO), and seven faces' affinities 0.3 and 0.4 eV off on average, and up to 0.9 and 1.2; the surface energy is untested."}, "notes": ["The band edges are the crystal's own, and leave out the face's states in the gap.", "The cut breaks 4.3 Bi–O (2.33 Å) and 4.3 Cu–Se (2.50 Å) bonds per nm², besides 8.5 Bi–Se (3.25 Å) and 4.3 Cu–Cu (2.77 Å) contacts, for the two new faces together.", "The slab is bare and stoichiometric. A learned potential (PET-OMat) chose its cut and starting positions, from which r²SCAN relaxed it, with its middle held. A reconstruction may have been missed.", "The remaining notes are on the crystal's structure and ground state.", "The ground state's two gaps alone don't show whether spin–orbit coupling has inverted the bands.", "r²SCAN puts Cu's and Ag's filled d levels too high, so such a compound's gap is typically 0.6 to 1.1 eV too narrow, and can close.", "With spin–orbit coupling a gap in r²SCAN is usually too narrow, unless the bands are inverted, so it needn't be nearer the real one than the gap without."], "caution": "Some of these results are doubtful; see the notes after them.", "values": {"surface_energy_J_per_m2": 0.46, "ionisation_energy_eV": 4.49, "electron_affinity_eV": 3.93, "ionisation_energy_hse06_eV": 4.95, "electron_affinity_hse06_eV": 3.82, "gap_at_face_eV": 0.16, "filled_surface_states_above_valence_top_eV": 0.4, "tensile_surface_stress_averaged_over_directions_N_per_m": 0.4, "outer_atoms_move_out_from_slab_middle_A": {"O": -0.18, "Cu": -0.72}}, "structure": {"origin_choice": 2, "cell": {"a": 3.916, "c": 9.035}, "sites": [["Bi", "2c", 0.25, 0.25, 0.3612], ["Cu", "2a", 0.75, 0.25, 0], ["O", "2b", 0.75, 0.25, 0.5], ["Se", "2c", 0.25, 0.25, 0.8276]], "relaxed_in": "r²SCAN", "starting_structure": "a calculated one from the Materials Project", "slab": {"atoms": 48, "thickness_A": 17.8, "surface_cell": {"a": 3.92, "b": 11.96, "gamma": 90.0}}}, "ground_state": {"method": "r²SCAN", "program": "dft", "energy_above_hull_meV_per_atom": 0, "magnetic_order": "none"}, "notes_on_the_results": {"notes": ["The surface stress isn't converged with thickness: a thinner slab gives 0.1 N/m.", "The values leave out spin–orbit coupling, which takes the crystal's gap from 0.56 to 0.21 eV, and can move both band edges. If it inverts the bands, the real face may have states that cross the gap."]}, "run_times": {"this_property": ["The learned potential PET-OMat, first guess at the structure, which DFT may not use (8 atoms): 7 s on 4 vCPUs (Intel Xeon).", "The learned potential PET-OMat, screening and relaxations of candidate slabs, 3 runs (at most 128 atoms): from 29 s (1 face) to 4.6 min (12 faces) on 16 vCPUs, summing to 5.8 min.", "r²SCAN relaxation in a fixed cell, 8 runs (cell with vacuum): from 21 s (24 atoms, 18 k-points, 6 steps) to 70 s (48 atoms, 12 k-points, 6 steps) on 16 vCPUs (AMD EPYC), summing to 5.6 min.", "r²SCAN single point, 8 runs: from 9 s (8 atoms, 288 k-points) to 58 s (32 atoms, 24 k-points, cell with vacuum) on 4 vCPUs, summing to 3.7 min.", "r²SCAN single point, 7 runs (cell with vacuum): from 15 s (24 atoms, 24 k-points) to 39 s (48 atoms, 24 k-points) on 16 vCPUs (AMD EPYC), summing to 3.0 min.", "r²SCAN single point with band energies, 4 runs (bands at 21 k-points, cell with vacuum): from 49 s (40 atoms, 24 k-points) to 73 s (48 atoms, 24 k-points) on 16 vCPUs (AMD EPYC), summing to 3.8 min.", "r²SCAN single point with band energies, 2 runs (8 atoms, bands at 1 k-point): 7 s (147 k-points) and 8 s (128 k-points) on 4 vCPUs (AMD EPYC).", "HSE06 single point with band energies (8 atoms, 147 k-points, bands at 6 k-points): 34 s on 16 vCPUs (AMD EPYC).", "HSE06 single point, 4 runs (10 k-points, cell with vacuum): from 5.0 min (24 atoms) to 27 min (32 atoms) on 16 vCPUs (AMD EPYC), summing to 45 min.", "Together these used 17 vCPU-hours.", "These runs were for 4 cuts of its faces together."]}}